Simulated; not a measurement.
{"formula": "InGa7As8", "space_group": "F-43m", "property": "vacancy", "of": {"defect": "Ga vacancy", "site": ["Ga", "24g", 0.0001, 0.25, 0.25], "charge": 0}, "method": {"name": "r²SCAN supercell, relaxed in a fixed cell", "program": "dft", "known_error": "In 25 pure metals the vacancy's energy was 0.3 eV from the measured one on average and up to 1.1 eV off, and five vacancies other than O's in compounds with a gap were 0.2 to 1.1 eV too low; no alloy or metallic compound was checked, and of magnetic compounds only two oxides, whose O vacancies were 0.3 and 0.9 eV too high."}, "notes": ["It is in a supercell of 64 atoms that repeats every 11.4 Å.", "In the compound the chemical potential of Ga is at most its element's, and wherever it is lower, the vacancy costs less by as much.", "This functional tends to spread holes that may really be localised, with a distortion and a deep level, and no starting structure was made to localise a single one.", "Only the neutral defect was calculated, though in a crystal with a gap a charged one may cost less.", "An element's sites are numbered in the order in which the structure lists them."], "caution": "Some of these results are doubtful; see the notes after them.", "structure": {"cell": {"a": 11.448}, "sites": [["In", "4a", 0, 0, 0], ["Ga", "4b", 0.5, 0.5, 0.5], ["Ga", "24g", 0.0001, 0.25, 0.25], ["As", "16e", 0.1298, 0.1298, 0.1298], ["As", "16e", 0.625, 0.625, 0.625]], "relaxed_in": "r²SCAN", "starting_structure": "an ordered model of a disordered alloy, made by putting other elements into a structure from the Materials Project or the Crystallography Open Database and relaxing it with the learned potential PET-OMat"}, "values": {"formation_energy_with_its_atom_put_in_its_element_eV": 3.52, "the_same_with_no_atom_moved_eV": 3.91, "element_as": "α-Ga (space group Cmce)", "change_of_net_moment_muB": null}, "ground_state": {"method": "r²SCAN", "program": "dft", "energy_above_hull_meV_per_atom": 14, "magnetic_order": "none"}, "notes_on_the_results": {"notes": ["Of the sites that DFT relaxed, the cheapest is Ga2.", "Relaxing moves the nearest atoms: 4 As by 0.13 to 0.28 Å inwards. The only distance that shortens by 0.4 Å or more, to under 3.6 Å, is As–As, from 3.89 to 3.29 Å.", "It has no moment in this cell, where both spins share an odd number of electrons equally, though a lone vacancy would have at least one unpaired. The crystal's gap in r²SCAN is 0.68 eV, and the vacancy leaves 3.0 holes in the valence band or near it. Electrons or holes crowd the band of so small a cell, and an estimate of that, 0.19 eV, has been taken off the energy. Even so, the vacancy's energy can lie 0.5 eV from a lone one's.", "A learned potential (PET-OMat) gave DFT its first guesses, and found no other low minimum by pushing the atoms around this vacancy. From the undistorted crystal, DFT reached the same energy. Four further starting structures for DFT had a new bond between two of the vacancy's anions. Those gave no clearly lower form. Also relaxed: Ga1, 0.09 eV higher (its largest move is As's 0.17 Å).", "The remaining notes are on the crystal's structure and ground state.", "At its size, the gap in r²SCAN is typically 20 to 40% too narrow, by our tests, and can be under half the real one."]}, "run_times": {"this_property": ["The learned potential PET-OMat, relaxations of a supercell with a vacancy (63 atoms, 2 defect positions): 30 s on 16 vCPUs (AMD EPYC).", "r²SCAN relaxation in a fixed cell, 9 runs (2×2×2 k-mesh): from 30 s (63 atoms, 5 steps) to 91 s (63 atoms, 7 steps) on 16 vCPUs (AMD EPYC), summing to 10 min.", "r²SCAN single point, 17 runs (63 atoms): from 29 s (32 k-points) to 2.5 min (2×2×2 k-mesh, spin-polarised) on 16 vCPUs (AMD EPYC), summing to 20 min.", "r²SCAN single point, 3 runs: from 11 s (16 atoms, 32 k-points) to 63 s (63 atoms, 2×2×2 k-mesh) on 4 vCPUs, summing to 87 s.", "Together these used 8.2 vCPU-hours.", "Its runs, timed or not, include those on the perfect crystal, but not any shared ones behind its element's energy."]}}